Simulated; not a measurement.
{"formula": "MnNi3", "space_group": "Pm-3m", "property": "surface energy and work function", "of": {"face": "(1 1 1)", "termination": "MnNi3, with MnNi3 at 2.05 Å beneath it as cut"}, "method": {"name": "r²SCAN on a slab", "program": "dft", "known_error": "In our r²SCAN tests on four faces of Fe and Ni, work functions were 0.25 to 1.0 eV too low, and Fe's mean surface energy matched measurement; other magnets' are untested."}, "notes": ["The slab was started in the crystal's magnetic order, and no other was tried at the face.", "The surface stress is rough: in our test on one face of a metal, it went from 0.8 to 1.9 N/m with the mesh and the thickness.", "The moments are sizes, for each element's outermost atoms, however deep those lie. Each is within a sphere whose radius is about 0.4 of its atom's shortest bond, so a change in that bond at the face changes the value by that alone.", "The cut breaks 27.5 Mn–Ni (2.51 Å) and 27.5 Ni–Ni (2.51 Å) bonds per nm², for the two new faces together.", "The slab is bare and stoichiometric. A learned potential (PET-OMat) chose its cut and starting positions, from which r²SCAN relaxed it. A reconstruction may have been missed, and no other thickness was tried.", "The remaining notes are on the crystal's structure and ground state.", "r²SCAN can give a metal moments that are too large, or that the real one lacks, and can choose the wrong order."], "values": {"surface_energy_J_per_m2": 2.19, "work_function_eV": 4.67, "tensile_surface_stress_averaged_over_directions_N_per_m": 1.3, "outer_atoms_move_out_from_slab_middle_A": {"Mn": 0.07, "Ni": -0.06}, "moment_within_spheres_of_topmost_atoms_μB": {"Mn": 3.81, "Ni": 0.75}, "their_moment_within_spheres_in_the_crystal_μB": {"Mn": 3.54, "Ni": 0.74}}, "structure": {"cell": {"a": 3.549}, "sites": [["Mn", "1a", 0, 0, 0], ["Ni", "3c", 0, 0.5, 0.5]], "relaxed_in": "r²SCAN", "starting_structure": "a measured one from the Crystallography Open Database", "slab": {"atoms": 20, "thickness_A": 10.2, "surface_cell": {"a": 5.02, "b": 5.02, "gamma": 60.0}}}, "ground_state": {"method": "r²SCAN", "program": "dft", "energy_above_hull_meV_per_atom": 0, "magnetic_order": "ferromagnetic"}, "run_times": {"this_property": ["The learned potential PET-OMat, first guess at the structure, which DFT may not use (4 atoms): 7 s on 4 vCPUs (Intel Xeon).", "The learned potential PET-OMat, screening and relaxations of candidate slabs, 3 runs (at most 96 atoms): from 22 s (1 face) to 67 s (8 faces) on 16 vCPUs, summing to 1.9 min.", "r²SCAN relaxation in a fixed cell, 4 runs (spin-polarised, cell with vacuum, 4 steps): from 1.7 min (20 atoms, 64 k-points) to 27 min (40 atoms, 48 k-points) on 16 vCPUs, summing to 39 min.", "r²SCAN single point, 5 runs (spin-polarised): from 53 s (20 atoms, 121 k-points, cell with vacuum) to 6.7 min (20 atoms, 176 k-points, cell with vacuum) on 16 vCPUs (AMD EPYC), summing to 18 min.", "r²SCAN single point, 3 runs (4 atoms, spin-polarised): from 99 s (4,864 k-points) to 3.8 min (3,872 k-points) on 4 vCPUs, summing to 7.7 min.", "Together these used 16 vCPU-hours.", "These runs were for 4 cuts of its faces together."]}}